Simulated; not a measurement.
{"material": "A free film of tetragonal (P4₂/nmc) ZrO2 with (100) faces, 8 layers of cations thick, in a 2×1 cell, at its crystal's own lattice, bare", "series": ["A free film of tetragonal (P4₂/nmc) ZrO2 with (100) faces, 8 layers of cations thick, at its crystal's own lattice, bare. What changes is the cell, in which a larger one allows more reconstructions.", "A free film of a compound in the phase tetragonal (P4₂/nmc) with (100) faces, 8 layers of cations thick, in a 2×1 cell, at its crystal's own lattice, bare. What changes is the compound."], "method": "Plane-wave PAW DFT in VASP 6.6.1, with static nuclei and a 600 eV cutoff, on a neutral periodic film of Zr32O64 with 14 Å of vacuum and a dipole correction. It was cut from the crystal's r²SCAN+rVV10 structure (indexed on a cell of 3.595, 3.595 and 5.204 Å at 90.0°, 90.0° and 90.0°), with a face of 10.408 × 7.189 Å at 90.0°. Energies are on a 1×1 k-mesh that is shifted off Γ. Levels are on a 1×2 one with Γ, which can miss a band's edge, and so are HSE06's energies, as differences from r²SCAN+rVV10's. One-shot HSE06 is HSE06's energy and levels on r²SCAN+rVV10's orbitals, without self-consistency. There is no vibrational energy, substrate or electrode. The learned potential PET-MAD, with an electrostatic term of ours, relaxed 619 arrangements of a face on 2 cuts of the crystal, with the inside held, and then 52 whole films. It also relaxed 7 starts made from the forms that like films take at another thickness or strain, in a smaller cell or in a like compound. This film comes from such a start. With steps from PET-MAD, r²SCAN+rVV10 relaxed 7 structures, and this is the lowest that keeps the phase. The others ended -0.96, -3.20, -3.20, -3.46, -3.46 and -3.57 eV from it. One that only DFT keeps may have little or no barrier against leaving its phase. No larger cell was searched, and no other phase unless this film or a like one fell into it. Every atom was free, with no symmetry. The other functionals' values are single points on that structure and on its crystal's. By our own marks, a film keeps its phase if at most a twentieth of its middle layers' bonds break, as few are new, and as vectors they lie within 0.3 Å of the crystal's on average, and keep 40% of the differences between their lengths. A bond that moves by over 1.2 Å counts as broken.", "known_errors": ["r²SCAN+rVV10's bare surface energies, as means over Wulff shapes, against 17 measured on oxides, nearly all by calorimetry on powders: 28% off on average (our mark is 25%), and 7 are too large in size; the changes between them are 79% off (mark 50%), and 37 of 49 go the right way. This missed our marks. The measurements disagree too: monoclinic ZrO2 has 3.45 J/m² by its heat of solution (Radha et al., 2009), and 1.93 by that of adsorbing water (Drazin and Castro, 2015).", "r²SCAN+rVV10's shifts of the outer atoms, against 18 from diffraction on TiO2, Al2O3, MgO and ZnO: 64% off on average (our mark is 40%), and 12 are too large in size; 16 of 18 have the right sign. This missed our marks.", "The crystals' ionisation energies in HSE06, one-shot or self-consistent, against 9 from photoemission on oxides and GaN: 7% off on average (our mark is 10%), and 3 are too large in size; the changes between them are 71% off (mark 50%), and 24 of 27 go the right way. This missed our marks.", "A search with twice the effort, from another seed, found a lower form, by over 0.02 J/m², in 0 of 40 bare films that keep their phase. The largest gain was 0.00 J/m², or 0% of their mean surface energy.", "The records give the forms so found, but a film with no such start may have missed as much.", "In PBEsol, Quantum ESPRESSO's energies for each area differ from VASP's by 1.1% on average, in 82 of our bare films.", "On average over the 319 of our bare ZrO2 films that had both, one-shot HSE06 differs from self-consistent HSE06 by 0.2% in the energy for each area, +0.05 eV (+0.6%) in the ionisation energy and +0.12 eV (+2.4%) in the gap."], "doubts": ["Some of these results are doubtful; see the notes after them."], "thickness_at_the_crystal's_density_nm": 1.44, "r²SCAN+rVV10_phase": "Of the 192 bonds that its middle has as cut, it has broken 4, and it has made 0 new. As vectors they lie 0.24 Å from the crystal's, and have 83% of the differences between their lengths. The coordination there is 6.7. So it keeps its phase. It is only metastable, as another film that was found lies 3.57 eV a cell (111 meV per cation) lower in r²SCAN+rVV10, at the same lattice. Of the 160 bonds that that one's middle has as cut, it has broken 19, and it has made 0 new. As vectors they lie 0.36 Å from the crystal's, and have 139% of the differences between their lengths. The coordination there is 6.3. So it has left its phase, as it was cut. Of the compound's crystals that we calculated, each turned and strained to fit, the nearest to its middle is tetragonal (P4₂/nmc), with the atoms a root-mean-square 0.44 Å off, and the next is cubic P-43m (the rhombohedral R3m phase before any strain), at 0.49 Å. That is no close fit.", "energies": {"about": "The film's energy over that of its crystal, for the area of its two faces, so it's their mean.", "surface_energy_J_per_m2": {"r²SCAN+rVV10": 1.925, "r²SCAN": 1.668, "PBEsol": 1.582, "LDA": 1.873, "one-shot HSE06": 1.556, "spread_as_percent_of_the_main_value": 19}, "the_compound's_usual_phase": "monoclinic (P2₁/c)", "the_film's_energy_over_that_phase's_crystal_meV_per_cation": {"r²SCAN+rVV10": 622.7, "r²SCAN": 566.5, "PBEsol": 540.6, "LDA": 601.5, "one-shot HSE06": 550.8}, "its_own_crystal's_part_of_that_meV_per_cation": {"r²SCAN+rVV10": 60.9, "r²SCAN": 79.8, "PBEsol": 78.7, "LDA": 54.7, "one-shot HSE06": 96.6}}, "r²SCAN+rVV10_stress": {"about": "The film's stress beyond its crystal's, as the mean of its two faces. It's positive where a face would shrink, and x is along the cell's first axis.", "surface_stress_N_per_m": {"xx": 0.48, "yy": 6.88, "xy": 0.06}}, "levels_eV": {"the_top's_vacuum_over_the_bottom's": {"r²SCAN+rVV10": -1.34, "r²SCAN": -1.35, "PBEsol": -1.27, "LDA": -1.27}, "about_the_edges": "Against the vacuum beside each face. The film's own edges are its last filled and first empty levels, wherever in the film they lie. The crystal's edges are those of the bulk, placed by the mean potential at the middle layers' cations, so they leave out surface states and confinement.", "the_film's_own_edges": {"r²SCAN+rVV10": {"top": {"ionisation_energy": 5.6, "electron_affinity": 2.59}, "bottom": {"ionisation_energy": 6.94, "electron_affinity": 3.93}, "gap": 3.01}, "one-shot HSE06": {"top": {"ionisation_energy": 6.42, "electron_affinity": 2.14}, "bottom": {"ionisation_energy": 7.77, "electron_affinity": 3.48}, "gap": 4.28}}, "the_crystal's_edges": {"r²SCAN+rVV10": {"top": {"ionisation_energy": 7.01, "electron_affinity": 2.43}, "bottom": {"ionisation_energy": 8.35, "electron_affinity": 3.77}, "gap": 4.58}, "one-shot HSE06": {"top": {"ionisation_energy": 7.73, "electron_affinity": 1.95}, "bottom": {"ionisation_energy": 9.07, "electron_affinity": 3.29}, "gap": 5.79}}}, "r²SCAN+rVV10_structure": {"about": "Coordinations are Hoppe's effective ones, with their weighted bond lengths. An anion's charge is Bader's, with its hydrogens'. A face's anions are those down to 1.2 Å under its outer layer of cations.", "space_group_within_0.05_A": "P1", "its_cut_leaves_two_like_faces": true, "the_crystal": {"coordination": 6.7, "bond_A": 2.156, "bader_charge_e": 2.69, "anions": ["16 O on 4 cations at 2.23 Å, -1.34 e"]}, "layers_of_cations_from_the_top": {"coordination": [5.5, 6.3, 6.9, 6.6, 6.6, 6.5, 6.4, 4.3], "bond_A": [2.131, 2.141, 2.175, 2.157, 2.155, 2.155, 2.146, 2.058], "bader_charge_e": [2.61, 2.66, 2.69, 2.69, 2.69, 2.68, 2.66, 2.58]}, "spacings_between_them_A": [1.506, 1.969, 1.745, 1.847, 1.761, 1.947, 1.612], "their_changes_from_the_crystal's_percent": [-16.2, 9.5, -2.9, 2.8, -2.0, 8.3, -10.3], "each_face's_anions_and_any_foreign_ones_inside": {"top": ["2 O on 2 cations at 2.06 Å, -1.26 e", "6 O on 3 cations at 2.17 Å, -1.31 e"], "bottom": ["1 O on 1 cation at 1.75 Å, -1.05 e", "5 O on 2 cations at 2.07 Å, -1.31 e", "2 O on 3 cations at 2.12 Å, -1.31 e"]}, "cell_A": [[10.408, 0.0, 0.0], [0.0, 7.189, 0.0], [0.0, 0.0, 29.1]], "fractional_positions": {"O": "0.9420 0.0035 0.7601; 0.4452 0.9983 0.7599; 0.1509 0.5229 0.7490; 0.6512 0.4854 0.7473; 0.4164 0.5029 0.7405; 0.9162 0.4952 0.7399; 0.1637 0.9966 0.7362; 0.6650 0.0025 0.7343; 0.3976 0.7820 0.6826; 0.8973 0.7768 0.6825; 0.3992 0.2232 0.6823; 0.8971 0.2178 0.6818; 0.1489 0.2745 0.6797; 0.6463 0.7258 0.6772; 0.1478 0.7324 0.6759; 0.6474 0.2698 0.6744; 0.1038 0.0067 0.6238; 0.3483 0.5034 0.6237; 0.8452 0.4990 0.6221; 0.6067 0.9945 0.6201; 0.3596 0.0017 0.6130; 0.8595 0.9955 0.6113; 0.0891 0.4994 0.6096; 0.5890 0.5032 0.6051; 0.1487 0.7612 0.5608; 0.1459 0.2447 0.5569; 0.3938 0.2649 0.5558; 0.8949 0.2633 0.5553; 0.3988 0.7377 0.5551; 0.6434 0.2382 0.5549; 0.8954 0.7333 0.5546; 0.6483 0.7581 0.5493; 0.0983 0.5111 0.4977; 0.0947 0.9930 0.4963; 0.3517 0.0003 0.4951; 0.3509 0.5031 0.4950; 0.8451 0.4875 0.4919; 0.8481 0.0116 0.4917; 0.5996 0.4893 0.4884; 0.5997 0.0084 0.4861; 0.1613 0.2525 0.4456; 0.8912 0.7499 0.4337; 0.3898 0.7580 0.4324; 0.1434 0.7517 0.4311; 0.4045 0.2413 0.4308; 0.6445 0.7455 0.4298; 0.9066 0.2558 0.4273; 0.6605 0.2490 0.4160; 0.0951 0.0216 0.3783; 0.1007 0.4843 0.3760; 0.3475 0.4947 0.3756; 0.3512 0.0051 0.3686; 0.8529 0.9720 0.3636; 0.8524 0.5262 0.3634; 0.5955 0.9746 0.3598; 0.5902 0.5207 0.3579; 0.1079 0.7450 0.3135; 0.3623 0.7265 0.3100; 0.3578 0.2741 0.3082; 0.1140 0.2622 0.3066; 0.8524 0.2470 0.3045; 0.6142 0.2442 0.3027; 0.7286 0.7474 0.2861; 0.2528 0.9893 0.2399", "Zr": "0.0237 0.2354 0.7362; 0.5268 0.7630 0.7357; 0.0323 0.7598 0.7352; 0.5325 0.2408 0.7346; 0.2731 0.5034 0.6940; 0.7750 0.4981 0.6926; 0.2494 0.0056 0.6749; 0.7496 0.9957 0.6731; 0.4945 0.7463 0.6164; 0.0008 0.7499 0.6163; 0.4999 0.2523 0.6160; 0.9975 0.2546 0.6153; 0.2474 0.5026 0.5600; 0.7502 0.4969 0.5579; 0.2484 0.0036 0.5537; 0.7500 0.0011 0.5525; 0.9951 0.7508 0.4938; 0.4909 0.2506 0.4935; 0.5017 0.7462 0.4922; 0.9978 0.2532 0.4908; 0.2458 0.5006 0.4368; 0.7509 0.4980 0.4310; 0.2513 0.0093 0.4303; 0.7450 0.9943 0.4300; 0.0115 0.7578 0.3744; 0.4661 0.7498 0.3673; 0.4801 0.2459 0.3603; 0.9827 0.2495 0.3586; 0.2307 0.4969 0.3186; 0.7283 0.4840 0.3106; 0.7295 0.0116 0.3102; 0.2334 0.0025 0.2995"}}, "notes_on_the_results": {"doubts": ["Any faces with which it leaves its phase are passed over, so its faces needn't be those that it has at other thicknesses.", "No barrier towards the lower film was calculated, so this one may only rest on a shoulder on the way there."]}, "run_times": ["a crystal's r²SCAN+rVV10 relaxation in VASP, with steps from PET-MAD, 10 runs (12 to 24 atoms): 274 to 1,537 s each on 16 vCPUs (AMD EPYC, Intel Xeon).", "a search of the faces with the learned potential PET-MAD, 5 runs (48 to 96 atoms): 190 to 918 s each on 16 vCPUs (AMD EPYC, Intel Xeon).", "a film's r²SCAN+rVV10 relaxation in VASP, with steps from PET-MAD, 19 runs (48 to 96 atoms): 285 to 2,480 s each on 16 vCPUs (AMD EPYC, Intel Xeon).", "relaxations with the learned potential PET-MAD, 5 runs (48 to 96 atoms): 59 to 119 s each on 8 vCPUs (AMD EPYC, Intel Xeon).", "a film's single points in VASP, in r²SCAN+rVV10, r²SCAN, PBEsol and the LDA, with Bader's charges by critic2 (96 atoms): 2,233 s on 16 vCPUs (Intel Xeon).", "a film's one-shot HSE06 single point in VASP, after one in r²SCAN+rVV10 (96 atoms): 1,118 s on 32 vCPUs (AMD EPYC).", "a crystal's single points in VASP, in r²SCAN+rVV10, r²SCAN, PBEsol and the LDA, with Bader's charges by critic2 (24 atoms): 334 s on 8 vCPUs (AMD EPYC).", "a crystal's one-shot HSE06 single point in VASP, after one in r²SCAN+rVV10 (24 atoms): 199 s on 16 vCPUs (AMD EPYC).", "a crystal's single points in VASP, in r²SCAN+rVV10, r²SCAN, PBEsol and the LDA, with Bader's charges by critic2, 2 runs (12 atoms): 155 to 179 s each on 16 vCPUs (AMD EPYC).", "a crystal's one-shot HSE06 single point in VASP, after one in r²SCAN+rVV10, 2 runs (12 atoms): 183 to 197 s each on 8 vCPUs (AMD EPYC).", "a crystal's r²SCAN+rVV10 relaxation in VASP, with steps from PET-MAD, 2 runs (12 atoms): 330 to 446 s each on 8 vCPUs (Intel Xeon)."]}